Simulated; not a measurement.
{"property": "core-level binding energies and their shifts (XPS)", "surface": "bare monoclinic ZrO₂(-111)", "species": "What this step leaves on the surface.", "step": "Further dissociation, on bare monoclinic ZrO₂(-111): first Si₂Cl₆ dissociates at its bond to SiCl₃; and in this step the fragment gives Cl to the face", "equation": "SiCl₃* → SiCl₂* + Cl*", "notation": "A star marks what is bound to the surface. SiCl₃ is trichlorosilyl.", "molecules": ["Si₂Cl₆, hexachlorodisilane (HCDS)"], "structure_from": "r²SCAN+rVV10 in our DFT code relaxed it, after a search with a learned potential. In that functional the step's energy is -0.40 eV, where a negative one is downhill. That doesn't show that the step occurs, and the product may have lower forms.", "series": ["Core levels after a step on several surfaces: first Si₂Cl₆ dissociates at its bond to SiCl₃; and in this step the fragment gives Cl to the face, changing the surface"], "slab": "The slab was cut from the bulk crystal, with 3 trilayers, of which the lowest is held. Its back is bare and relaxed. Here its cell has 72 O, 36 Zr, 2 Si and 6 Cl in all, on 1.33 nm², which makes 0.75 of the added species per nm².", "definition": "A binding energy is the energy that takes one electron out of that atom's core shell, with the other electrons relaxed and the nuclei held, as in the main line of an X-ray photoelectron spectrum (XPS). It counts from the clean face's vacuum level, with the substrate's own lines held where they are on the clean face, as spectra are aligned in practice. A measured spectrum counts from the sample's Fermi level, and so lies several eV lower, so it's the distances between the lines here, the substrate's included, that compare with one. A shift is this line less the other, so that a positive one is a higher binding energy. Its initial-state part is the change in the depth of the shell's Kohn–Sham level without a hole, and its final-state part is the rest, which is negative where the hole is better screened. Satellites, multiplets and vibrations are left out.", "method": "Plane-wave PAW DFT in VASP 6.6.1, in r²SCAN, HSE06 and PBEsol, all on that one structure, with a cutoff of 450 eV, real-space projectors, Gaussian smearing of 0.05 eV, the Γ point, and the Coulomb kernel cut off across the vacuum. The PAW files are O, Zr_sv, Si_GW and Cl_GW. Each energy is the difference of two self-consistent total energies, with and without the hole (ΔSCF). The hole is spherical and has no spin, and the rest of the core is frozen. The runs have no spin. The electron leaves the slab. Our own classical correction turns the thin slab, with a hole in every cell, into a thick solid with one hole. It treats the hole as a charge in a layered dielectric (after Komsa and Pasquarello, Phys. Rev. Lett. 110, 095505, 2013), whose permittivity is the slab's own answer to a field in r²SCAN. With a hole the bands' fillings are held, with few or no empty bands, so VASP's warnings of too few bands and of their order are expected. The energy is minimised until a step gains under 3 meV, or for at most 16 steps (twice, if those still gain over 30), in PBEsol from the ground state's orbitals, and then in each other functional from the last one's. That aims at the state which grows out of the ground state, though where the hole pulls an empty level down, electrons can drift into it. Charges are Bader's, from critic2, and count the hole's own. They're only a rough guide to a shift, since a hole makes its atom's basin swell, and the border between two atoms of one element moves easily. So a species' gain of Bader electrons overstates what the hole draws from the slab, most of all where its atom is bonded to the surface. A bond here is a distance within about 0.4 Å of the sum of two covalent radii.", "scale": "The calculation gives only differences, so each functional is made to match one measured line of each element, which no shift depends on: Si 2p3/2 at 107.1 eV in SiH4 gas (our estimate from the 107.3 eV that Ozaki et al., 2016 give for Si 2p, which we take for the doublet's centre); Cl 2p3/2 at 207.39 eV in HCl gas (as given by Beach, 1985); Zr 3d5/2 at 178.8 eV from the Fermi level in zirconium (as given by the X-Ray Data Booklet), with HSE06 made to match r²SCAN on ZrCl4 gas instead; O 1s at 539.9 eV in H2O gas (as given by Ozaki et al., 2016). ", "known_errors": "Our lab check was on OH, water and small molecules on oxides, half of them on TiO₂. r²SCAN missed 14 measured shifts between two lines of one element in one sample by 0.30 eV on average, or 11% of their mean size (HSE06 by 0.31 eV and PBEsol by 0.29 eV), and by 1.1 at most, and had the right sign in 14 of the 14 of 0.2 eV or more. It missed 4 distances between lines of unlike elements by 0.34 eV on average, or 0.16% (HSE06 by 0.26 eV and PBEsol by 0.53 eV), and by 0.5 at most. That met our own marks. It had no case like this one, with such a species on this sort of substrate, so these values' errors may be larger. A transition metal's own line in a compound is less sure: r²SCAN missed 6 measured shifts of Ti, Cr, Fe and Co between gases by 0.45 eV on average, or 18% (HSE06 by 0.30 eV). The scale of Zr is set in a metallic crystal, and carries over to other materials less well. On such scales r²SCAN's binding energies of gases were off from measurements by -0.1 to +0.1 eV for Sn, -1.2 to -0.3 eV for Ti, -1.1 to -0.3 eV for Cr, +0.3 to +0.4 eV for Fe and +0.2 to +0.9 eV for Co (at most 0.3%), and no other element was tested. A distance between such a line and another element's has that error too, and shifts between like compounds should be surer. On the molecules by which we chose the PAW files, r²SCAN's shifts differed on average from those of all-electron PySCF, whose whole core relaxes, by 0.18 eV for Si (7%; 6 molecules; 0.11 eV in the final-state part alone), 0.09 eV for Cl (3%; 7 molecules; 0.03 eV in the final-state part alone), 0.05 eV for Zr (2%; 4 molecules; 0.05 eV in the final-state part alone) and 0.03 eV for O (2%; 8 molecules; 0.05 eV in the final-state part alone). In tests on a few insulators and semiconductors, a line moved by 0.03 eV on average and 0.16 at most with the holes twice as far apart, at the same coverage (21 holes, in PBEsol); by 0.03 eV on average and 0.10 at most with a thicker slab (9 holes, in PBEsol); by 0.01 eV on average and 0.08 at most with a finer k-mesh (15 holes, in PBEsol); by 0.03 eV on average and 0.13 at most with a cutoff of 600 eV and exact projectors (9 holes, in r²SCAN). Between our thin slabs of one compound, the distance of the substrate's own lines from each other varies by up to about 0.4 eV (0.7 in SrTiO₃). No shift of a surface species from a free molecule was checked against measurements, and such a one also has the error of the face's vacuum level. The lines are for this coverage, and include the field of the species in the other cells. In three PBEsol tests outside metals, a quarter of the coverage moved a line by 0.14 to 0.37 eV, or 14 to 27% of the species' change to the vacuum level. A line also depends on its structure: bonds 0.02 Å shorter moved one molecule's Hf 4f by 0.22 eV.", "not_calculated": "The lines of 3 further sorts of atom in or beside the species.", "substrate": {"about": "Its own lines are of a hole on one atom near the clean slab's middle, which is only 4 Å under its outermost atoms, moved by their initial-state shifts to the mean of that element's atoms there.", "binding_energy_eV": {"Zr 3d5/2": {"r²SCAN": 186.73, "HSE06": 186.76, "PBEsol": 186.43}, "O 1s": {"r²SCAN": 535.15, "HSE06": 535.18, "PBEsol": 535.34}}, "standard_deviation_of_those_atoms'_levels_in_r²SCAN_eV": {"Zr": 0.09, "O": 0.29}, "electronic_permittivity_in_the_slab's_middle_in_r²SCAN": 4.9, "change_of_the_vacuum_level_from_the_clean_face's_in_r²SCAN_eV": 0.95}, "lines": [{"line": "Si 2p3/2", "atom": "Si1", "which_is": "Si in Cl2Si, bonded to 2 Cl, and to 2 O of the surface", "atoms_like_it_with_itself": 1, "bond_lengths_ang": {"Cl": [2.03, 2.05], "surface O": [1.59, 1.64]}, "height_over_the_clean_face's_outermost_heavy_atom_ang": 1.3, "binding_energy_eV": {"r²SCAN": 107.24, "HSE06": 107.31, "PBEsol": 107.07}, "shifts": [{"from": "free Si2Cl6's Si bonded to 3 Cl and Si", "eV": {"r²SCAN": -1.94, "HSE06": -1.98, "PBEsol": -1.98}, "initial-state_part_in_r²SCAN_eV": -1.26, "final-state_part_in_r²SCAN_eV": -0.68}], "in_r²SCAN": {"bader_charge_without_and_with_the_hole_e": [3.06, 2.92], "species'_gain_of_bader_electrons_with_the_hole": 0.47, "correction_for_the_hole's_images_already_included_eV": 2.55}}, {"line": "Cl 2p3/2", "atom": "Cl2", "which_is": "Cl, bonded to 3 Zr of the surface", "atoms_like_it_with_itself": 1, "bond_lengths_ang": {"surface Zr": [2.62, 2.65, 2.99]}, "height_over_the_clean_face's_outermost_heavy_atom_ang": 0.4, "binding_energy_eV": {"r²SCAN": 204.23, "HSE06": 204.3, "PBEsol": 204.27}, "shifts": [{"from": "free Si2Cl6's Cl bonded to Si", "eV": {"r²SCAN": -2.22, "HSE06": -2.16, "PBEsol": -2.15}, "initial-state_part_in_r²SCAN_eV": -0.68, "final-state_part_in_r²SCAN_eV": -1.54}], "in_r²SCAN": {"bader_charge_without_and_with_the_hole_e": [-0.7, 0.0], "species'_gain_of_bader_electrons_with_the_hole": 0.23, "correction_for_the_hole's_images_already_included_eV": 2.37}}, {"line": "Si 2p3/2", "atom": "Si3", "which_is": "Si in Cl3Si, bonded to 3 Cl, and to Zr of the surface", "atoms_like_it_with_itself": 1, "bond_lengths_ang": {"Cl": [2.06, 2.13, 2.26], "surface Zr": [2.88]}, "height_over_the_clean_face's_outermost_heavy_atom_ang": 1.6, "binding_energy_eV": {"r²SCAN": 106.39, "HSE06": 106.56, "PBEsol": 106.39}, "shifts": [{"from": "free Si2Cl6's Si bonded to 3 Cl and Si", "eV": {"r²SCAN": -2.79, "HSE06": -2.74, "PBEsol": -2.66}, "initial-state_part_in_r²SCAN_eV": -1.71, "final-state_part_in_r²SCAN_eV": -1.08}], "in_r²SCAN": {"bader_charge_without_and_with_the_hole_e": [1.58, 1.3], "species'_gain_of_bader_electrons_with_the_hole": 0.27, "correction_for_the_hole's_images_already_included_eV": 2.59}}, {"line": "Cl 2p3/2", "atom": "Cl4", "which_is": "Cl in Cl3Si, bonded to Si, and to Zr of the surface", "atoms_like_it_with_itself": 1, "bond_lengths_ang": {"Si": [2.13], "surface Zr": [3.11]}, "height_over_the_clean_face's_outermost_heavy_atom_ang": 2.1, "binding_energy_eV": {"r²SCAN": 203.77, "HSE06": 203.74, "PBEsol": 203.79}, "shifts": [{"from": "free Si2Cl6's Cl bonded to Si", "eV": {"r²SCAN": -2.69, "HSE06": -2.72, "PBEsol": -2.63}, "initial-state_part_in_r²SCAN_eV": -1.3, "final-state_part_in_r²SCAN_eV": -1.39}], "in_r²SCAN": {"bader_charge_without_and_with_the_hole_e": [-0.74, -0.02], "species'_gain_of_bader_electrons_with_the_hole": 0.2, "correction_for_the_hole's_images_already_included_eV": 2.61}}, {"line": "Cl 2p3/2", "atom": "Cl5", "which_is": "Cl in Cl3Si, bonded to Si, and to Zr of the surface", "atoms_like_it_with_itself": 1, "bond_lengths_ang": {"Si": [2.26], "surface Zr": [2.66]}, "height_over_the_clean_face's_outermost_heavy_atom_ang": 1.3, "binding_energy_eV": {"r²SCAN": 204.12, "HSE06": 204.11, "PBEsol": 204.12}, "shifts": [{"from": "free Si2Cl6's Cl bonded to Si", "eV": {"r²SCAN": -2.34, "HSE06": -2.35, "PBEsol": -2.3}, "initial-state_part_in_r²SCAN_eV": -0.76, "final-state_part_in_r²SCAN_eV": -1.58}], "in_r²SCAN": {"bader_charge_without_and_with_the_hole_e": [-0.72, -0.03], "species'_gain_of_bader_electrons_with_the_hole": 0.22, "correction_for_the_hole's_images_already_included_eV": 2.52}}, {"line": "Cl 2p3/2", "atom": "Cl6", "which_is": "Cl in Cl2Si, bonded to Si", "atoms_like_it_with_itself": 2, "bond_lengths_ang": {"Si": [2.03]}, "height_over_the_clean_face's_outermost_heavy_atom_ang": 2.6, "binding_energy_eV": {"r²SCAN": 204.42, "HSE06": 204.43, "PBEsol": 204.44}, "shifts": [{"from": "free Si2Cl6's Cl bonded to Si", "eV": {"r²SCAN": -2.03, "HSE06": -2.04, "PBEsol": -1.98}, "initial-state_part_in_r²SCAN_eV": -1.09, "final-state_part_in_r²SCAN_eV": -0.94}], "in_r²SCAN": {"bader_charge_without_and_with_the_hole_e": [-0.75, 0.01], "species'_gain_of_bader_electrons_with_the_hole": 0.21, "range_of_the_like_atoms'_initial-state_shifts_from_this_one_eV": [0.0, 0.09], "correction_for_the_hole's_images_already_included_eV": 2.67}}, {"line": "Cl 2p3/2", "atom": "Cl7", "which_is": "Cl in Cl3Si, bonded to Si", "atoms_like_it_with_itself": 1, "bond_lengths_ang": {"Si": [2.06]}, "height_over_the_clean_face's_outermost_heavy_atom_ang": 3.4, "binding_energy_eV": {"r²SCAN": 203.82, "HSE06": 203.81, "PBEsol": 203.85}, "shifts": [{"from": "free Si2Cl6's Cl bonded to Si", "eV": {"r²SCAN": -2.63, "HSE06": -2.65, "PBEsol": -2.57}, "initial-state_part_in_r²SCAN_eV": -1.45, "final-state_part_in_r²SCAN_eV": -1.18}], "in_r²SCAN": {"bader_charge_without_and_with_the_hole_e": [-0.74, 0.01], "species'_gain_of_bader_electrons_with_the_hole": 0.22, "correction_for_the_hole's_images_already_included_eV": 2.74}}, {"line": "Zr 3d5/2", "atom": "Zr8", "which_is": "surface Zr bonded to 6 O, and to Cl of the species", "atoms_like_it_with_itself": 3, "bond_lengths_ang": {"O": [1.96, 2.04, 2.09, 2.25, 2.27, 2.36], "species Cl": [3.11]}, "height_over_the_clean_face's_outermost_heavy_atom_ang": -0.8, "binding_energy_eV": {"r²SCAN": 186.61, "HSE06": 186.64, "PBEsol": 186.3}, "shifts": [{"from": "the substrate's own line", "eV": {"r²SCAN": -0.12, "HSE06": -0.12, "PBEsol": -0.12}, "initial-state_part_in_r²SCAN_eV": -0.17, "final-state_part_in_r²SCAN_eV": 0.05}], "in_r²SCAN": {"bader_charge_without_and_with_the_hole_e": [2.63, 2.67], "range_of_the_like_atoms'_initial-state_shifts_from_this_one_eV": [-0.12, 0.32], "correction_for_the_hole's_images_already_included_eV": 2.29}}, {"line": "O 1s", "atom": "O9", "which_is": "surface O bonded to Zr, and to Si of the species", "atoms_like_it_with_itself": 1, "bond_lengths_ang": {"Zr": [2.06], "species Si": [1.59]}, "height_over_the_clean_face's_outermost_heavy_atom_ang": 0.7, "binding_energy_eV": {"r²SCAN": 535.35, "HSE06": 535.32, "PBEsol": 535.46}, "shifts": [{"from": "the substrate's own line", "eV": {"r²SCAN": 0.2, "HSE06": 0.14, "PBEsol": 0.12}, "initial-state_part_in_r²SCAN_eV": -0.62, "final-state_part_in_r²SCAN_eV": 0.82}], "in_r²SCAN": {"bader_charge_without_and_with_the_hole_e": [-1.48, -0.85], "correction_for_the_hole's_images_already_included_eV": 2.45}}, {"line": "Zr 3d5/2", "atom": "Zr10", "which_is": "surface Zr bonded to 5 O, and to Cl of the species", "atoms_like_it_with_itself": 2, "bond_lengths_ang": {"O": [1.94, 2.06, 2.08, 2.12, 2.18], "species Cl": [2.99]}, "height_over_the_clean_face's_outermost_heavy_atom_ang": -1.0, "binding_energy_eV": {"r²SCAN": 187.0, "HSE06": 187.09, "PBEsol": 186.64}, "shifts": [{"from": "the substrate's own line", "eV": {"r²SCAN": 0.27, "HSE06": 0.32, "PBEsol": 0.22}, "initial-state_part_in_r²SCAN_eV": 0.17, "final-state_part_in_r²SCAN_eV": 0.1}], "in_r²SCAN": {"bader_charge_without_and_with_the_hole_e": [2.63, 2.67], "range_of_the_like_atoms'_initial-state_shifts_from_this_one_eV": [0.0, 0.06], "correction_for_the_hole's_images_already_included_eV": 2.28}}, {"line": "Zr 3d5/2", "atom": "Zr11", "which_is": "surface Zr bonded to 6 O, and to Si of the species", "atoms_like_it_with_itself": 1, "bond_lengths_ang": {"O": [2.1, 2.11, 2.11, 2.12, 2.25, 2.27], "species Si": [2.88]}, "height_over_the_clean_face's_outermost_heavy_atom_ang": -1.1, "binding_energy_eV": {"r²SCAN": 186.27, "HSE06": 186.28, "PBEsol": 186.01}, "shifts": [{"from": "the substrate's own line", "eV": {"r²SCAN": -0.46, "HSE06": -0.49, "PBEsol": -0.42}, "initial-state_part_in_r²SCAN_eV": -0.31, "final-state_part_in_r²SCAN_eV": -0.15}], "in_r²SCAN": {"bader_charge_without_and_with_the_hole_e": [2.57, 2.53], "correction_for_the_hole's_images_already_included_eV": 2.33}}], "agreement_of_the_functionals": {"shifts_whose_sign_they_agree_on": 11, "shifts_whose_sign_they_disagree_on": 0, "their_mean_span": "0.07 eV, or 4% of the shifts' mean size"}, "clean_face's_top_atoms'_binding_energies_in_r²SCAN_eV": ["O bonded to 2 Zr, 0.0 Å deep: 534.21", "Zr bonded to 6 O, 1.4 Å deep: 186.75", "O bonded to 3 Zr, 0.4 Å deep: 534.88", "Zr bonded to 7 O, 1.4 Å deep: 186.50", "O bonded to 4 Zr, 2.1 Å deep: 535.05", "O bonded to 3 Zr, 0.9 Å deep: 534.73", "O bonded to 3 Zr, 2.5 Å deep: 534.99"], "structure": {"about": "In Å, with z along the outward normal. The atoms with lines are numbered, and the rest of the species and the slab's nearest atoms follow.", "cell_ang": [[11.97, 0.0, 0.0], [-4.981, 11.115, 0.0], [0.0, 0.0, 23.0]], "atoms": ["Si1 0.00 0.00 0.00", "Cl2 -3.64 1.95 -0.87", "Si3 4.35 -0.87 0.28", "Cl4 3.93 -2.90 0.80", "Cl5 6.57 -1.15 -0.03", "Cl6 1.22 -1.01 1.26", "Cl7 4.46 0.11 2.09", "Zr8 3.43 -3.90 -2.10", "O9 0.67 1.31 -0.60", "Zr10 -2.31 -0.33 -2.28", "Zr11 3.40 -0.39 -2.40", "Cl -1.69 0.39 1.11", "O -0.54 -0.99 -1.19", "O -1.33 -1.16 -3.73", "O 4.98 -4.82 -1.31", "O 4.28 -4.72 -3.77", "Zr 0.89 1.97 -2.54", "O -1.29 1.44 -2.49", "O -4.09 0.03 -3.30", "O 4.68 -2.24 -2.35", "O 5.40 0.15 -2.74", "O 3.42 -0.81 -4.46", "O 2.94 1.64 -2.04", "O -3.35 -2.14 -1.92", "O 2.22 -2.04 -1.79", "O 1.32 -0.01 -3.22", "O 2.17 -5.77 -1.84", "O 1.52 -3.82 -3.48", "Zr -2.16 3.36 -2.51", "Zr -5.48 1.85 -2.79", "Zr 6.58 -1.66 -2.64", "O -4.24 3.68 -3.24", "O -6.53 2.60 -1.33", "Zr 6.03 -5.61 -2.76", "O -0.22 3.80 -2.38", "Zr 0.50 -2.02 -2.86"]}, "run_times": ["the ground state of a slab in VASP, in PBEsol and then r²SCAN and then HSE06, with its answer to a field (116 atoms): 3,324 s on 16 vCPUs (AMD EPYC).", "a core hole of a slab in VASP, in PBEsol and then r²SCAN and then HSE06, 11 runs (116 atoms): 1,435 to 2,322 s each on 16 vCPUs (AMD EPYC, Intel Xeon)."]}